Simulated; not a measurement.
{"formula": "ScZrNi4In2", "space_group": "P-6m2", "property": "Bader charges", "method": {"name": "r²SCAN, with Bader's analysis of the density", "program": "our DFT code", "known_error": "In our tests on over 100 crystals, our DFT code's and VASP's mean charges of an element differed by 0.01 e in the median, and by about 0.3 e at most, in perchlorates, where our DFT code's match a calculation with all the electrons."}, "notes": ["A Bader charge is not an oxidation state: in a salt it's usually smaller, and in an alloy it also counts how the atoms share the space.", "Our own script averages the atoms' charges, and gives any maximum of the density on a bond between two like atoms of a non-metal or metalloid to those atoms.", "Electrons between the atoms, as in an electride, count as an atom's unless the density has a maximum there."], "values": {"mean_charges_e": {"Sc": 1.57, "Zr": 1.59, "Ni": -0.81, "In": 0.05}, "mean_basin_volumes_Å3": {"Sc": 10.9, "Zr": 14.3, "Ni": 15.9, "In": 19.0}}, "structure": {"cell": {"a": 4.294, "c": 7.942}, "sites": [["Sc", "1a", 0, 0, 0], ["Zr", "1d", "1/3", "2/3", 0.5], ["Ni", "2g", 0, 0, 0.3431], ["Ni", "2h", "1/3", "2/3", 0.1612], ["In", "2i", "2/3", "1/3", 0.2445]], "relaxed_in": "r²SCAN", "starting_structure": "a calculated one from the Open Quantum Materials Database"}, "ground_state": {"method": "r²SCAN", "program": "our DFT code", "energy_above_hull_meV_per_atom": 41, "magnetic_order": "none"}, "run_times": {"this_property": ["Our DFT code, r²SCAN single point with Bader charges (8 atoms, 1,008 k-points): 43 s on 4 vCPUs (AMD EPYC)."]}}